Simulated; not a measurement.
{"material": "amorphous Si₁O₀.₈N₀.₈ on GaN", "family": "amorphous insulators on GaN and silicon carbide", "design": {"channel": "GaN", "host": "Si", "guest": "Si", "share": 0.3, "nitrogen": 0.5}, "what": "one cell of amorphous Si₁O₀.₈N₀.₈", "formula": "N38O39Si48", "method": "Quenched from the melt with the learned potential PET-MAD, which also gave the vibrations, and relaxed with its cell in r²SCAN (our DFT code). The gap with vibrations is from one snapshot, so its difference from the gap at rest is noisy. A gap is at Γ. It passes over one filled level for every 20 anions, and up to as many empty ones that are spread over fewer than ten atoms. The optical permittivity is from r²SCAN in VASP.", "check_against_measurements": {"summary": "Barriers for holes were compared with 18 photoemission values from three groups, mostly of simple oxides on GaN. A change of insulator within one group's values was 0.63 eV off, against 1.03 eV for predicting no change, but among the metal oxides alone it was hardly better than predicting no change. Barriers for electrons failed the same check (1.6 eV off, no better than no change), and oxynitrides, the interface's own dipole and the other properties are unchecked.", "properties": {"barrier for holes": {"bar": "missed, with an error in a change of 0.63 eV, where 0.5 was allowed and predicting no change gives 1.03", "least_change_taken_as_resolved": "0.65 eV"}}, "failed": {"barrier for electrons": "an error in a change of 1.63 eV, against a bar of 0.50 and 1.60 for predicting no change"}}, "known_limit": "Against 12 measured cases on GaN and SiC, ten of this method's conduction edges were within about 0.8 eV, as often high as low. MgO's was about 3 eV too low, and that of an oxide of Al and Ti 1.5 eV too high. So a change in the barrier for electrons between insulators was no better than predicting none.", "caveats": ["By our own rule, a cell is partly crystallised if its cations' strongest Bragg peak is over half a perfect crystal's. Glassy ones have 0.15 to 0.4 of it, and some lie between.", "The hybrid's gaps of these glasses can miss those of real films by about 2 eV either way. Silica's is 9.9 eV against a measured 8.9 (Afanas'ev and Stesmans, 2000), and MgO's barriers on GaN are 2.3 eV for holes and 0.1 for electrons, against a measured 1.2 and 2.8 (Supardan and colleagues, 2019)."], "quench_ps": 13.8, "partly_crystallised": false, "density_g_cm3": 2.558, "optical_permittivity_zz": 2.941, "gap_ev": {"r2scan": 4.052, "hse06": 4.994, "dielectric_dependent_pbe0": 6.559, "dielectric_dependent_pbe0_with_vibrations": 6.432}, "cations": {"Si": {"anions_around": 3.979, "median_bond_angstrom": 1.687}}, "largest_force_left_ev_angstrom": 0.053, "structure_from_learned_potential": {"lattice_angstrom": [[11.796, 0.0, 0.0], [0.0, 11.796, 0.0], [0.0, 0.0, 11.796]], "sites_fractional": [["O", 0.5727, 0.3436, 0.3064], ["N", 0.3575, 0.0771, 0.0073], ["N", 0.2122, 0.6171, 0.2511], ["O", 0.9791, 0.245, 0.9021], ["N", 0.8692, 0.9794, 0.7617], ["O", 0.3936, 0.7737, 0.4234], ["N", 0.8813, 0.5391, 0.6856], ["Si", 0.8873, 0.5469, 0.3813], ["N", 0.6195, 0.835, 0.7921], ["O", 0.6729, 0.6296, 0.065], ["O", 0.214, 0.4751, 0.4327], ["N", 0.0804, 0.0683, 0.3861], ["N", 0.9839, 0.7815, 0.89], ["N", 0.0428, 0.0106, 0.9279], ["Si", 0.0651, 0.7093, 0.7904], ["N", 0.6758, 0.0241, 0.9103], ["Si", 0.7455, 0.0526, 0.7843], ["Si", 0.9844, 0.9224, 0.84], ["Si", 0.2954, 0.2718, 0.2297], ["Si", 0.545, 0.935, 0.6954], ["O", 0.7668, 0.7363, 0.6476], ["Si", 0.9808, 0.0194, 0.2939], ["Si", 0.8109, 0.3043, 0.4159], ["Si", 0.6382, 0.8877, 0.9203], ["Si", 0.4652, 0.426, 0.3318], ["Si", 0.4011, 0.7585, 0.5618], ["Si", 0.2489, 0.4883, 0.3007], ["O", 0.0096, 0.5593, 0.3156], ["N", 0.5173, 0.1454, 0.4005], ["Si", 0.9196, 0.5283, 0.8282], ["Si", 0.0275, 0.2978, 0.0212], ["Si", 0.1999, 0.8744, 0.7049], ["O", 0.693, 0.2715, 0.477], ["O", 0.646, 0.4854, 0.8811], ["Si", 0.405, 0.3045, 0.6783], ["Si", 0.4316, 0.1116, 0.5083], ["Si", 0.8231, 0.3965, 0.1743], ["N", 0.8796, 0.7542, 0.1186], ["O", 0.286, 0.8244, 0.6067], ["O", 0.8944, 0.8931, 0.5394], ["Si", 0.4317, 0.9796, 0.9487], ["N", 0.8535, 0.4333, 0.4741], ["Si", 0.8809, 0.6661, 0.6137], ["N", 0.4441, 0.0193, 0.612], ["Si", 0.7271, 0.5308, 0.9831], ["O", 0.0649, 0.7651, 0.2445], ["Si", 0.8469, 0.8231, 0.4324], ["N", 0.8481, 0.5997, 0.935], ["O", 0.2989, 0.1011, 0.4678], ["N", 0.3084, 0.3909, 0.6108], ["Si", 0.3751, 0.8467, 0.3117], ["Si", 0.2545, 0.4021, 0.0756], ["O", 0.4721, 0.2383, 0.5689], ["Si", 0.7366, 0.7482, 0.0949], ["Si", 0.5124, 0.8365, 0.1478], ["N", 0.7584, 0.1832, 0.0746], ["O", 0.6018, 0.6063, 0.7051], ["N", 0.2009, 0.3823, 0.2148], ["O", 0.7376, 0.4272, 0.0737], ["Si", 0.8342, 0.4185, 0.6237], ["O", 0.7879, 0.2924, 0.2718], ["O", 0.818, 0.5035, 0.2653], ["Si", 0.4237, 0.4867, 0.5871], ["Si", 0.6586, 0.906, 0.2973], ["N", 0.0636, 0.5711, 0.8481], ["O", 0.9052, 0.2119, 0.442], ["N", 0.5288, 0.8075, 0.6109], ["O", 0.7028, 0.4089, 0.6668], ["Si", 0.7743, 0.1451, 0.2033], ["Si", 0.4394, 0.1861, 0.048], ["O", 0.0752, 0.1832, 0.0862], ["O", 0.4956, 0.1516, 0.1716], ["O", 0.551, 0.2145, 0.9681], ["N", 0.0297, 0.9676, 0.1648], ["O", 0.0044, 0.7043, 0.6637], ["Si", 0.9635, 0.8404, 0.1978], ["O", 0.8647, 0.4075, 0.8637], ["O", 0.6564, 0.0247, 0.6802], ["Si", 0.0279, 0.1672, 0.488], ["O", 0.1945, 0.7596, 0.7875], ["Si", 0.875, 0.2777, 0.8161], ["N", 0.0585, 0.9052, 0.709], ["N", 0.3932, 0.5214, 0.2567], ["Si", 0.9503, 0.9691, 0.6403], ["O", 0.8975, 0.117, 0.2517], ["N", 0.7586, 0.195, 0.8304], ["O", 0.2691, 0.9332, 0.321], ["Si", 0.5601, 0.2892, 0.4427], ["N", 0.2787, 0.5471, 0.0413], ["Si", 0.3306, 0.6237, 0.1674], ["O", 0.9416, 0.3597, 0.1142], ["N", 0.3524, 0.2957, 0.0945], ["Si", 0.9428, 0.6918, 0.9994], ["N", 0.5001, 0.4363, 0.4725], ["N", 0.5163, 0.8816, 0.012], ["Si", 0.6337, 0.7382, 0.6899], ["O", 0.2449, 0.0007, 0.739], ["O", 0.3608, 0.197, 0.75], ["N", 0.1186, 0.2692, 0.5101], ["N", 0.0491, 0.6161, 0.0724], ["N", 0.1354, 0.3927, 0.9911], ["O", 0.7103, 0.8496, 0.411], ["O", 0.3923, 0.62, 0.5826], ["O", 0.9901, 0.0909, 0.5948], ["Si", 0.5395, 0.0814, 0.2761], ["Si", 0.6834, 0.1624, 0.9587], ["N", 0.4839, 0.4218, 0.7115], ["Si", 0.2086, 0.3664, 0.5154], ["Si", 0.2244, 0.0599, 0.3592], ["O", 0.3643, 0.3198, 0.3416], ["Si", 0.0515, 0.0527, 0.0531], ["N", 0.682, 0.0473, 0.2652], ["N", 0.9031, 0.8947, 0.318], ["N", 0.6494, 0.8069, 0.1921], ["Si", 0.6133, 0.4762, 0.747], ["O", 0.7385, 0.8207, 0.9805], ["N", 0.8714, 0.6745, 0.4608], ["O", 0.2565, 0.1436, 0.2544], ["Si", 0.0761, 0.6328, 0.2177], ["Si", 0.3678, 0.0579, 0.7294], ["O", 0.8973, 0.306, 0.6791], ["N", 0.4535, 0.9777, 0.8112], ["Si", 0.1328, 0.54, 0.9798], ["N", 0.5006, 0.9314, 0.2765], ["N", 0.3933, 0.7606, 0.1878]]}, "structure_after_r2scan": {"lattice_angstrom": [[11.767, -0.231, 0.05], [-0.231, 11.81, -0.062], [0.05, -0.062, 11.703]], "sites_fractional": [["O", 0.5722, 0.351, 0.3046], ["N", 0.3581, 0.0707, 0.0088], ["N", 0.2128, 0.6162, 0.2504], ["O", 0.9789, 0.2431, 0.897], ["N", 0.8728, 0.9769, 0.7664], ["O", 0.391, 0.7719, 0.421], ["N", 0.8775, 0.5408, 0.687], ["Si", 0.8857, 0.545, 0.3802], ["N", 0.6179, 0.8354, 0.7917], ["O", 0.6714, 0.626, 0.0707], ["O", 0.2151, 0.4783, 0.4347], ["N", 0.0776, 0.0678, 0.3884], ["N", 0.9864, 0.7806, 0.8896], ["N", 0.0563, 0.0098, 0.9258], ["Si", 0.0665, 0.7086, 0.7897], ["N", 0.6799, 0.0215, 0.9149], ["Si", 0.7502, 0.0496, 0.7871], ["Si", 0.9891, 0.9214, 0.8405], ["Si", 0.2935, 0.2721, 0.2294], ["Si", 0.5473, 0.935, 0.6947], ["O", 0.7689, 0.7383, 0.6496], ["Si", 0.9797, 0.0198, 0.2918], ["Si", 0.8105, 0.301, 0.4181], ["Si", 0.6398, 0.8849, 0.922], ["Si", 0.4651, 0.4307, 0.3316], ["Si", 0.3997, 0.7577, 0.56], ["Si", 0.2473, 0.4892, 0.3007], ["O", 0.0101, 0.5582, 0.3172], ["N", 0.5141, 0.1498, 0.3975], ["Si", 0.9186, 0.5282, 0.8288], ["Si", 0.0262, 0.2963, 0.018], ["Si", 0.2009, 0.8755, 0.7017], ["O", 0.689, 0.2736, 0.4774], ["O", 0.6433, 0.4866, 0.8823], ["Si", 0.4026, 0.3058, 0.6784], ["Si", 0.4314, 0.1128, 0.5082], ["Si", 0.8207, 0.3912, 0.1709], ["N", 0.88, 0.7525, 0.1187], ["O", 0.2862, 0.8244, 0.6033], ["O", 0.8955, 0.8934, 0.5389], ["Si", 0.4332, 0.9762, 0.9492], ["N", 0.8546, 0.4316, 0.4742], ["Si", 0.88, 0.667, 0.6138], ["N", 0.4504, 0.0221, 0.6114], ["Si", 0.725, 0.5293, 0.9865], ["O", 0.0649, 0.7649, 0.2485], ["Si", 0.8434, 0.822, 0.4329], ["N", 0.8479, 0.5975, 0.937], ["O", 0.2964, 0.101, 0.4731], ["N", 0.3069, 0.3891, 0.6117], ["Si", 0.3717, 0.8475, 0.3119], ["Si", 0.2556, 0.4006, 0.0731], ["O", 0.4698, 0.2427, 0.5672], ["Si", 0.7364, 0.7475, 0.0963], ["Si", 0.5132, 0.8384, 0.1488], ["N", 0.758, 0.1895, 0.0764], ["O", 0.6019, 0.6065, 0.7024], ["N", 0.2016, 0.3803, 0.2136], ["O", 0.7339, 0.4235, 0.0729], ["Si", 0.8305, 0.4186, 0.6242], ["O", 0.7902, 0.2882, 0.273], ["O", 0.8175, 0.4992, 0.263], ["Si", 0.4232, 0.4891, 0.5893], ["Si", 0.66, 0.9082, 0.3], ["N", 0.0643, 0.5714, 0.8472], ["O", 0.8975, 0.2049, 0.4438], ["N", 0.5288, 0.8072, 0.6093], ["O", 0.6985, 0.407, 0.6685], ["Si", 0.7775, 0.1464, 0.2035], ["Si", 0.4389, 0.184, 0.0479], ["O", 0.0747, 0.1852, 0.0844], ["O", 0.4976, 0.1512, 0.1703], ["O", 0.5521, 0.2112, 0.9656], ["N", 0.0347, 0.9668, 0.1647], ["O", 0.0069, 0.7037, 0.6615], ["Si", 0.9664, 0.8384, 0.1993], ["O", 0.8663, 0.4057, 0.8651], ["O", 0.6634, 0.0222, 0.6803], ["Si", 0.0224, 0.1671, 0.4885], ["O", 0.1955, 0.7646, 0.7878], ["Si", 0.8756, 0.278, 0.8135], ["N", 0.0601, 0.9059, 0.7057], ["N", 0.3935, 0.5244, 0.2568], ["Si", 0.9516, 0.9689, 0.642], ["O", 0.9016, 0.116, 0.2452], ["N", 0.7591, 0.1931, 0.8296], ["O", 0.2679, 0.9334, 0.324], ["Si", 0.5577, 0.295, 0.441], ["N", 0.2809, 0.5469, 0.0402], ["Si", 0.3321, 0.6235, 0.1665], ["O", 0.9406, 0.3596, 0.1101], ["N", 0.3517, 0.2936, 0.092], ["Si", 0.9452, 0.6907, 0.0001], ["N", 0.5006, 0.4416, 0.4732], ["N", 0.5157, 0.8799, 0.0116], ["Si", 0.6334, 0.7396, 0.6882], ["O", 0.2484, 0.0013, 0.7372], ["O", 0.3647, 0.1967, 0.7526], ["N", 0.1112, 0.2739, 0.5064], ["N", 0.0517, 0.6175, 0.072], ["N", 0.1357, 0.393, 0.9886], ["O", 0.707, 0.8501, 0.4143], ["O", 0.3879, 0.6198, 0.584], ["O", 0.9871, 0.0938, 0.5993], ["Si", 0.5407, 0.0827, 0.275], ["Si", 0.684, 0.1616, 0.9594], ["N", 0.4798, 0.4254, 0.7141], ["Si", 0.2062, 0.3689, 0.5157], ["Si", 0.2222, 0.0595, 0.3624], ["O", 0.3626, 0.3227, 0.3417], ["Si", 0.059, 0.0522, 0.0527], ["N", 0.683, 0.0499, 0.2677], ["N", 0.8994, 0.8937, 0.3158], ["N", 0.6496, 0.8103, 0.192], ["Si", 0.6116, 0.4783, 0.7475], ["O", 0.737, 0.8156, 0.9793], ["N", 0.8671, 0.6736, 0.4597], ["O", 0.2545, 0.1429, 0.2561], ["Si", 0.0774, 0.6332, 0.2189], ["Si", 0.3735, 0.0584, 0.7301], ["O", 0.8948, 0.3088, 0.676], ["N", 0.4555, 0.9774, 0.8106], ["Si", 0.1346, 0.5398, 0.9792], ["N", 0.5005, 0.9322, 0.2779], ["N", 0.3911, 0.7627, 0.1866]]}, "run_times": ["r²SCAN and HSE06 on the channel's crystal in our DFT code (4 atoms): 11 s on 16 vCPUs (Intel Xeon).", "melt, quench and vibrations of the glass with PET-MAD, 6 runs (125 atoms): 1,807 to 3,124 s each on 4 vCPUs (AMD EPYC).", "r²SCAN relaxation of the glass in our DFT code, 5 runs (125 atoms): 89 to 434 s each on 16 vCPUs (AMD EPYC).", "levels of the glass in our DFT code, once with HSE06 and twice with dielectric-dependent PBE0, 5 runs (125 atoms): 281 to 481 s each on 16 vCPUs (AMD EPYC, Intel Xeon).", "r²SCAN relaxation of the glass in our DFT code, with no result: 279 s on 16 vCPUs (AMD EPYC).", "melt and quench of the insulator on the channel with PET-MAD, 10 runs (308 atoms): 1,263 to 2,426 s each on 16 vCPUs (AMD EPYC).", "r²SCAN relaxation of the stack in our DFT code, 10 runs (398 atoms): 391 to 1,779 s each on 16 vCPUs (AMD EPYC, Intel Xeon)."]}